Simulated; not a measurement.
{"case": "Si in place of Al or Ga at the interface of AlN on GaN(0001)", "method": "The results below are calculated by density functional theory, and not measured. Each follows the name of its functional. The learned potential PET-MAD relaxed 70 starting structures. From its lowest and displacements of the best, r²SCAN in our DFT code (PAW, 500 eV, Gaussian smearing of 0.1 eV) relaxed 18 to 0.02 eV/Å on a shifted 4×4 k-mesh, and gave the listed sites' values on 10×10. The cell keeps the clean superlattice's size. HSE06, also in our DFT code, ran on the whole cell at r²SCAN's structures. Its value is its difference from r²SCAN on 4×4, added to r²SCAN's. Taking that on 3×3 instead moves the energies and shifts that are given by up to 0.01 eV. Band edges are the bulk crystal's in the same functional, placed in the cell by the potential at its atoms. For the lower density, only each region's lowest site, and any undistorted rival of a distorted one, were relaxed again by r²SCAN in a wider cell, with spin where they had it and values on 4×4. The meshes leave a change of under about 0.03 eV between the densities unresolved. A site has spin only where a moment is given. Nothing has spin–orbit coupling.", "check_against_measurements": "Eight partition energies, of B, P and As between Si or Ge and SiGe and of Be and Zn at junctions on GaAs and InP, were compared with values worked out from measured concentrations, after scaling to the measured alloy where that differed. r²SCAN had the preferred side right in all eight and missed them by 0.05 eV (root mean square), and HSE06 by 0.07 eV, against 0.12 eV for guessing no preference. Arsenic was tested only against Ge, and the values on Si are means over two ordered alloys, of which that with 25% Ge gave P no preference. No measurement tested the segregation energies to the interface itself, the shifts, the offsets, any interstitial, any other dopant or host, or any other sort of junction.", "numerical_checks": "In 13 cases at such junctions, r²SCAN single points in VASP came within 0.02 eV of our DFT code's for one segregation energy each and any shift, and a finer k-mesh moved those by up to 0.02 eV. A longer search found no lower site for that energy. In eight more, with Li, Na, Cu, Br, Tl, Pb, Sc and Cd, r²SCAN in VASP came within 0.03 eV.", "limits": "This is one ordered interface at 0 K, with one dopant atom in each cell. It has no steps, dislocations, vacancies, clusters or second phases, which can dominate a real sample, and nothing tests whether so much of the dopant would dissolve.", "interface": "Calculated figures here are r²SCAN's, unless another method is named. The cell is a coherent (0001) superlattice of 23 Å of GaN and 22 Å of AlN, in the wurtzite structure, at r²SCAN's lattice constant of GaN (a = 3.183 Å). The AlN is stretched by 2.4% in the plane. The two interfaces have opposite polarisation charges, and the doped one, in the cell's middle, has the AlN on the Ga-polar face. In the clean cell no carriers screen those charges, so an electron's energy changes by −0.52 eV/nm upwards through the GaN and by +0.58 through the AlN. These fields depend on the layers' thicknesses, and a dopant's carriers can screen them. The atoms and the period were relaxed in r²SCAN from the ideal lattice's sites. No intermixed or stepped interface was tried, and there are no dislocations.", "definitions": "The segregation energy is that of the cell with Si on the lowest site found at the interface, less that with it on the lowest found in one side's interior, both in place of Al or Ga. It is negative where the dopant prefers the interface, which reaches from about 3.8 Å under the boundary to 2.5 Å over it. The boundary is the height at which GaN, below, meets AlN. The energies in sites count from that lowest site at the interface. Every cell is neutral and has one dopant, so in an interior too the dopants form a sheet. Its carriers can pass to the other side, 1 to 2 nm away, so that reference isn't a bulk crystal's at a set Fermi level. The shift is the rise that the dopant gives to the bands of AlN against those of GaN, from the electrostatic potential at each side's deep atoms, followed along its slope to the boundary. Only one of the cell's two interfaces is doped. An offset is the edge of AlN less that of GaN. Sites that replace different atoms are compared at the chemical potentials that the crystals GaN and AlN set. It wasn't tried in place of N or as an interstitial, where it may lie lower.", "warnings": ["Some of these results are doubtful; see the notes after them."], "dopant_density_in_1e14_per_cm2": 2.85, "segregation_energy_eV": {"from the interior of GaN": {"r2SCAN": 0.24, "HSE06": 0.23}, "from the interior of AlN": {"r2SCAN": -0.51, "HSE06": -0.43}}, "band_offset_shift_eV": {"r2SCAN": null, "HSE06": null}, "lowest_site_at_the_interface": {"relaxed_in": "r2SCAN", "place": "the third atomic layer of GaN", "sort": "in place of Ga", "height_over_the_boundary_A": -3.6, "neighbours": "4 N at 1.79 to 1.80 Å", "replaces_atom": 61}, "partition_energy_eV": {"inside AlN less inside GaN": {"r2SCAN": 0.75, "HSE06": 0.66}}, "band_offsets_eV": {"r2SCAN": {"clean": {"valence": -0.5, "conduction": 1.51}}, "HSE06": {"clean": {"valence": -0.48, "conduction": 1.39}}}, "at_a_lower_density_in_r2SCAN": {"dopant_density_in_1e14_per_cm2": 0.71, "segregation_energy_eV": {"from the interior of GaN": 0.31, "from the interior of AlN": -0.23}, "band_offset_shift_eV": null, "neighbours_at_the_interface": "4 N at 1.78 to 1.80 Å"}, "sites": [{"relaxed_in": "r2SCAN", "place": "the interior of GaN", "sort": "in place of Ga", "height_over_the_boundary_A": -11.3, "neighbours": "4 N at 1.78 to 1.80 Å", "replaces_atom": 37, "counts_as_the_interface": false, "energy_eV": {"r2SCAN": -0.24, "HSE06": -0.23}}, {"relaxed_in": "r2SCAN", "place": "the fifth atomic layer of GaN", "sort": "in place of Ga", "height_over_the_boundary_A": -6.2, "neighbours": "4 N at 1.79 Å", "replaces_atom": 53, "counts_as_the_interface": false, "energy_eV": {"r2SCAN": -0.11}}, {"relaxed_in": "r2SCAN", "place": "the third atomic layer of GaN", "sort": "in place of Ga", "height_over_the_boundary_A": -3.6, "neighbours": "4 N at 1.79 to 1.80 Å", "replaces_atom": 61, "counts_as_the_interface": true, "energy_eV": {"r2SCAN": 0.0, "HSE06": 0.0}, "band_offset_shift_eV": {"r2SCAN": null, "HSE06": null}}, {"relaxed_in": "r2SCAN", "place": "the first atomic layer of GaN", "sort": "in place of Ga", "height_over_the_boundary_A": -1.0, "neighbours": "4 N at 1.78 to 1.81 Å", "replaces_atom": 69, "counts_as_the_interface": true, "energy_eV": {"r2SCAN": 0.13, "HSE06": 0.12}, "band_offset_shift_eV": {"r2SCAN": null, "HSE06": null}}, {"relaxed_in": "r2SCAN", "place": "the second atomic layer of AlN", "sort": "in place of Al", "height_over_the_boundary_A": 1.5, "neighbours": "4 N at 1.79 to 1.80 Å", "replaces_atom": 77, "counts_as_the_interface": true, "energy_eV": {"r2SCAN": 0.46}, "band_offset_shift_eV": {"r2SCAN": null}}, {"relaxed_in": "r2SCAN", "place": "the interior of AlN", "sort": "in place of Al", "height_over_the_boundary_A": 11.4, "neighbours": "4 N at 1.78 to 1.80 Å", "replaces_atom": 109, "counts_as_the_interface": false, "energy_eV": {"r2SCAN": 0.51, "HSE06": 0.43}}], "change_in_an_electrons_potential_energy": {"about": "In r²SCAN, with the dopant on that lowest site: the median over the other atoms in slices of 4 Å, against the deep atoms of GaN.", "height_over_the_boundary_A": [-22, -18, -14, -10, -6, -2, 2, 5, 10, 14, 18, 21], "eV": [0.03, 0.06, 0.06, -0.02, -0.35, -0.46, -0.28, -0.21, -0.16, -0.11, -0.05, -0.01]}, "why_null": ["For r²SCAN's shift, HSE06's shift, the lower density's shift and a shift in sites: the doped cell has a partly filled band or bent bands, so that the shift depends on where it's read."], "structures": {"about": "Cartesian positions in Å, both relaxed in r²SCAN. The doped one has the lowest site at the interface, and began from PET-MAD's relaxed structure. Atoms count from 1.", "cell": [[6.3656, 0.0, 0.0], [-3.1828, 5.5127, 0.0], [0.0, 0.0, 45.472]], "boundary_z": 23.05, "clean": ["N 0.000 1.838 0.713", "N -1.592 4.595 0.713", "N 3.182 1.838 0.712", "N 1.591 4.595 0.713", "Ga 1.591 0.920 1.349", "Ga -0.001 3.676 1.349", "Ga 4.774 0.920 1.349", "Ga 3.182 3.676 1.349", "N 1.591 0.919 3.311", "N -0.001 3.676 3.312", "N 4.774 0.919 3.312", "N 3.182 3.676 3.312", "Ga -0.001 1.838 3.937", "Ga -1.592 4.595 3.937", "Ga 3.182 1.838 3.937", "Ga 1.591 4.594 3.937", "N -0.001 1.838 5.900", "N -1.592 4.594 5.900", "N 3.182 1.838 5.900", "N 1.591 4.594 5.900", "Ga 1.591 0.919 6.526", "Ga -0.001 3.676 6.526", "Ga 4.774 0.919 6.526", "Ga 3.182 3.676 6.526", "N 1.591 0.919 8.490", "N -0.001 3.676 8.490", "N 4.774 0.919 8.490", "N 3.182 3.676 8.490", "Ga -0.001 1.838 9.115", "Ga -1.592 4.594 9.115", "Ga 3.182 1.838 9.115", "Ga 1.591 4.594 9.115", "N -0.001 1.838 11.079", "N -1.592 4.594 11.079", "N 3.182 1.838 11.079", "N 1.591 4.594 11.079", "Ga 1.591 0.919 11.705", "Ga -0.001 3.676 11.705", "Ga 4.773 0.919 11.705", "Ga 3.182 3.676 11.705", "N 1.590 0.919 13.668", "N -0.001 3.676 13.668", "N 4.773 0.919 13.668", "N 3.182 3.676 13.668", "Ga -0.001 1.838 14.294", "Ga -1.593 4.594 14.294", "Ga 3.182 1.838 14.294", "Ga 1.590 4.594 14.294", "N -0.001 1.838 16.258", "N -1.593 4.594 16.258", "N 3.182 1.838 16.258", "N 1.590 4.594 16.258", "Ga 1.590 0.919 16.884", "Ga -0.001 3.675 16.884", "Ga 4.773 0.919 16.884", "Ga 3.181 3.675 16.884", "N 1.590 0.919 18.848", "N -0.001 3.675 18.848", "N 4.773 0.919 18.848", "N 3.181 3.675 18.848", "Ga -0.001 1.838 19.473", "Ga -1.593 4.594 19.473", "Ga 3.181 1.837 19.473", "Ga 1.590 4.594 19.473", "N -0.001 1.837 21.437", "N -1.593 4.594 21.437", "N 3.181 1.837 21.437", "N 1.590 4.594 21.437", "Ga 1.590 0.919 22.066", "Ga -0.001 3.675 22.065", "Ga 4.773 0.918 22.066", "Ga 3.181 3.675 22.066", "N 1.590 0.918 24.035", "N -0.002 3.675 24.034", "N 4.773 0.918 24.034", "N 3.181 3.675 24.034", "Al -0.002 1.837 24.591", "Al -1.593 4.594 24.591", "Al 3.181 1.837 24.591", "Al 1.590 4.594 24.591", "N -0.001 1.837 26.488", "N -1.593 4.593 26.489", "N 3.181 1.837 26.489", "N 1.590 4.593 26.488", "Al 1.590 0.918 27.055", "Al -0.001 3.675 27.055", "Al 4.773 0.918 27.055", "Al 3.182 3.675 27.055", "N 1.590 0.918 28.951", "N -0.001 3.675 28.951", "N 4.773 0.918 28.951", "N 3.182 3.675 28.951", "Al -0.001 1.837 29.517", "Al -1.592 4.594 29.517", "Al 3.182 1.837 29.517", "Al 1.590 4.594 29.517", "N -0.001 1.837 31.413", "N -1.592 4.594 31.413", "N 3.182 1.837 31.413", "N 1.590 4.594 31.413", "Al 1.591 0.919 31.979", "Al -0.001 3.675 31.979", "Al 4.773 0.919 31.979", "Al 3.182 3.675 31.978", "N 1.591 0.919 33.874", "N -0.001 3.675 33.874", "N 4.774 0.919 33.874", "N 3.182 3.675 33.874", "Al -0.001 1.838 34.440", "Al -1.592 4.594 34.440", "Al 3.182 1.838 34.440", "Al 1.591 4.594 34.440", "N -0.001 1.838 36.336", "N -1.592 4.594 36.336", "N 3.182 1.838 36.336", "N 1.591 4.594 36.336", "Al 1.591 0.919 36.902", "Al -0.001 3.676 36.902", "Al 4.774 0.919 36.902", "Al 3.182 3.676 36.902", "N 1.591 0.920 38.798", "N -0.001 3.676 38.798", "N 4.774 0.919 38.798", "N 3.182 3.676 38.798", "Al -0.001 1.838 39.364", "Al -1.592 4.595 39.364", "Al 3.182 1.838 39.364", "Al 1.591 4.595 39.364", "N -0.001 1.838 41.260", "N -1.592 4.595 41.260", "N 3.182 1.838 41.260", "N 1.591 4.595 41.260", "Al 1.591 0.919 41.826", "Al -0.001 3.676 41.826", "Al 4.774 0.919 41.826", "Al 3.182 3.676 41.826", "N 1.591 0.920 43.722", "N -0.001 3.676 43.722", "N 4.774 0.920 43.722", "N 3.182 3.676 43.722", "Al 0.000 1.838 44.286", "Al -1.592 4.595 44.286", "Al 3.182 1.838 44.286", "Al 1.591 4.595 44.287"], "doped": ["N -0.002 1.842 0.655", "N -1.593 4.598 0.655", "N 3.181 1.842 0.655", "N 1.590 4.598 0.655", "Ga 1.590 0.923 1.295", "Ga -0.002 3.679 1.295", "Ga 4.773 0.923 1.295", "Ga 3.181 3.679 1.295", "N 1.590 0.923 3.255", "N -0.001 3.680 3.255", "N 4.773 0.923 3.255", "N 3.181 3.680 3.255", "Ga -0.001 1.842 3.883", "Ga -1.593 4.598 3.883", "Ga 3.182 1.842 3.883", "Ga 1.590 4.598 3.883", "N -0.001 1.842 5.845", "N -1.592 4.599 5.845", "N 3.182 1.842 5.845", "N 1.590 4.599 5.845", "Ga 1.590 0.924 6.472", "Ga -0.001 3.680 6.472", "Ga 4.773 0.924 6.472", "Ga 3.182 3.680 6.471", "N 1.590 0.924 8.437", "N -0.001 3.680 8.437", "N 4.773 0.924 8.437", "N 3.182 3.680 8.436", "Ga -0.001 1.843 9.062", "Ga -1.593 4.599 9.060", "Ga 3.182 1.843 9.060", "Ga 1.591 4.599 9.060", "N -0.001 1.843 11.032", "N -1.594 4.598 11.030", "N 3.182 1.844 11.030", "N 1.591 4.598 11.030", "Ga 1.592 0.923 11.647", "Ga -0.001 3.682 11.647", "Ga 4.771 0.923 11.647", "Ga 3.182 3.680 11.653", "N 1.593 0.922 13.622", "N -0.002 3.685 13.622", "N 4.769 0.923 13.622", "N 3.181 3.681 13.634", "Ga -0.002 1.843 14.215", "Ga -1.591 4.601 14.242", "Ga 3.181 1.841 14.242", "Ga 1.588 4.601 14.242", "N -0.002 1.843 16.184", "N -1.588 4.603 16.238", "N 3.181 1.837 16.238", "N 1.584 4.603 16.238", "Ga 1.574 0.933 16.820", "Ga -0.002 3.663 16.820", "Ga 4.788 0.934 16.819", "Ga 3.181 3.681 16.831", "N 1.466 0.996 18.846", "N -0.002 3.539 18.846", "N 4.895 0.995 18.846", "N 3.181 3.681 18.799", "Si -0.002 1.844 19.419", "Ga -1.606 4.593 19.437", "Ga 3.181 1.857 19.437", "Ga 1.603 4.592 19.437", "N -0.003 1.843 21.216", "N -1.597 4.597 21.386", "N 3.180 1.845 21.386", "N 1.591 4.597 21.386", "Ga 1.591 0.923 21.992", "Ga -0.003 3.682 21.992", "Ga 4.770 0.923 21.993", "Ga 3.180 3.680 22.029", "N 1.580 0.928 23.957", "N -0.003 3.669 23.957", "N 4.780 0.928 23.957", "N 3.180 3.679 23.990", "Al -0.003 1.842 24.541", "Al -1.595 4.598 24.528", "Al 3.180 1.842 24.529", "Al 1.589 4.598 24.528", "N -0.003 1.842 26.430", "N -1.591 4.600 26.422", "N 3.180 1.838 26.422", "N 1.585 4.600 26.422", "Al 1.590 0.922 26.998", "Al -0.003 3.681 26.998", "Al 4.770 0.922 26.998", "Al 3.180 3.680 26.989", "N 1.589 0.923 28.889", "N -0.003 3.679 28.889", "N 4.771 0.923 28.889", "N 3.180 3.679 28.884", "Al -0.003 1.842 29.459", "Al -1.595 4.598 29.458", "Al 3.180 1.842 29.458", "Al 1.589 4.598 29.458", "N -0.003 1.842 31.351", "N -1.595 4.598 31.350", "N 3.180 1.842 31.350", "N 1.589 4.598 31.350", "Al 1.589 0.923 31.920", "Al -0.003 3.679 31.921", "Al 4.771 0.923 31.921", "Al 3.180 3.679 31.921", "N 1.589 0.923 33.813", "N -0.003 3.679 33.813", "N 4.771 0.923 33.813", "N 3.180 3.679 33.814", "Al -0.003 1.842 34.383", "Al -1.594 4.598 34.383", "Al 3.180 1.841 34.383", "Al 1.589 4.598 34.383", "N -0.002 1.842 36.276", "N -1.594 4.598 36.276", "N 3.180 1.842 36.276", "N 1.589 4.598 36.276", "Al 1.589 0.923 36.846", "Al -0.002 3.679 36.846", "Al 4.772 0.923 36.846", "Al 3.180 3.679 36.846", "N 1.589 0.923 38.738", "N -0.002 3.679 38.738", "N 4.772 0.923 38.738", "N 3.181 3.679 38.738", "Al -0.002 1.842 39.308", "Al -1.594 4.598 39.308", "Al 3.181 1.842 39.308", "Al 1.589 4.598 39.308", "N -0.002 1.842 41.201", "N -1.593 4.598 41.201", "N 3.181 1.842 41.201", "N 1.589 4.598 41.201", "Al 1.589 0.923 41.771", "Al -0.002 3.679 41.771", "Al 4.772 0.923 41.771", "Al 3.181 3.679 41.771", "N 1.590 0.923 43.664", "N -0.002 3.679 43.664", "N 4.772 0.923 43.664", "N 3.181 3.679 43.664", "Al -0.002 1.842 44.232", "Al -1.593 4.598 44.232", "Al 3.181 1.842 44.232", "Al 1.590 4.598 44.232"]}, "notes_on_the_results": {"warnings": ["The clean cell has a built-in field, so its band edges are followed to the boundary, and in r²SCAN its offsets change by 0.11 eV for each Å by which that is placed differently.", "The cell's built-in field acts on any carriers that the dopant frees, so its values depend on the layers' thickness.", "In r²SCAN a site about halfway to the interior of GaN differs from the like site there by +0.13 eV, so that reference depends on its depth or its neighbours.", "In r²SCAN Si lies lower inside GaN than on any site that was found at the interface.", "In r²SCAN the segregation energy from AlN changes by +0.28 eV at the lower density, so the main value isn't a lone dopant's."]}, "run_times": ["r²SCAN relaxation in our DFT code, 19 runs (144 atoms): 68 to 418 s each on 16 vCPUs (AMD EPYC, Intel Xeon).", "search of the dopant's sites with the learned potential PET-MAD (144 atoms): 120 s on 16 vCPUs (Intel Xeon).", "r²SCAN single point in our DFT code, 25 runs (4 to 144 atoms): 5 to 615 s each on 16 vCPUs (AMD EPYC).", "HSE06 single point in our DFT code, 8 runs (4 to 144 atoms): 8 to 205 s each on 16 vCPUs (AMD EPYC).", "HSE06 single point in our DFT code, 4 runs (144 atoms): 119 to 198 s each on 32 vCPUs (AMD EPYC).", "r²SCAN relaxation in our DFT code, 4 runs (576 atoms): 143 to 622 s each on 32 vCPUs (AMD EPYC).", "r²SCAN single point in our DFT code, 4 runs (576 atoms): 473 to 1,301 s each on 60 vCPUs (AMD EPYC, Intel Xeon).", "r²SCAN band edges of a bulk crystal in our DFT code, 4 runs (4 atoms): 4 to 8 s each on 16 vCPUs (AMD EPYC).", "HSE06 band edges of a bulk crystal in our DFT code, 2 runs (4 atoms): 8 to 10 s each on 16 vCPUs (AMD EPYC)."]}